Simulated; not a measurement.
{"material": "monolayer WSi₂N₄ on Ni(110)", "family": "contacts to monolayer semiconductors", "design": {"channel": "WSi2N4", "contact": "Ni", "face": "(110)"}, "method": "r²SCAN+rVV10 with PAW at 420 eV and 0.1 eV of Gaussian smearing relaxes one sheet on a slab at least 6.5 Å thick, from a structure that the learned potential PET-MAD has chosen and relaxed. A metal's values are the mean of two thicknesses. The free sheet's band edges are HSE06's, with spin–orbit shifts from r²SCAN in VASP.", "check_against_measurements": {"summary": "Against published spectra of 18 monolayers on clean conductors (such as those of Bruix et al.), hole barriers were 0.20 eV off (root mean square, and 0.64 at worst), and the change from one channel to another 0.13 eV off, while three monolayer transistors' electron barriers (Xing et al. and Liu et al.) were 0.16 to 0.63 eV under the calculated ones. The change from one contact to another is much less sure: in those spectra it was 0.23 eV off, no better than predicting no change (0.20), and in devices, mostly of thicker flakes that were calculated as one sheet, it was 0.34 eV off against 0.42, a gain that rests on one laboratory's series, with only 5 of 14 large calculated changes measured at half their size or more. One more measured contact gave no result, as its relaxation didn't settle. A later comparison, with one spectrum each of MoSSe, WSSe, PtTe₂, phosphorene, arsenene and PbI₂ (such as that of Sakano et al.), was worse: their hole barriers were 0.38 eV off (0.73 for phosphorene), and a change of channel 0.41 eV, against 0.73 for predicting none. Beyond those, only the dichalcogenides of Mo and W, PtSe₂, InSe and GaSe were compared. The other properties, the metallic compounds and most of the other contacts weren't.", "properties": {"electron barrier": {"bar": "missed, with an error of 0.23 eV in a change of contact in spectra, against 0.20 for predicting no change, though it met the bar in devices and, over all the spectra, for a change of channel", "least_change_taken_as_resolved": "0.45 eV"}, "hole barrier": {"bar": "missed, with an error of 0.23 eV in a change of contact in spectra, against 0.20 for predicting no change, though it met the bar in devices and, over all the spectra, for a change of channel", "least_change_taken_as_resolved": "0.45 eV"}}, "failed": {"a barrier's change between two contacts, against spectra": "an error in a change of 0.23 eV, against a bar of 0.40 and 0.20 for predicting no change, though it beat that against devices"}}, "no_result": "The electrons did not reach self-consistency.", "run_times": ["starting structure from the learned potential PET-MAD, 2 runs (91 to 97 atoms): 107 to 118 s each on 16 vCPUs (AMD EPYC).", "r²SCAN+rVV10 relaxation in our DFT code, 3 runs (91 to 97 atoms): 4,247 to 24,545 s each on 60 vCPUs (AMD EPYC).", "a step, with no result: 4,045 s on 60 vCPUs (AMD EPYC).", "r²SCAN+rVV10 single points on the whole and its two parts in our DFT code (91 atoms): 3,618 s on 60 vCPUs (AMD EPYC)."]}